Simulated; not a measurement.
{"formula": "RbLiSnO2", "space_group": "C2/m", "property": "band gap", "method": {"name": "HSE06, without phonons or spin–orbit coupling, but for the values that name the coupling", "program": "dft", "known_error": "In our tests on 31 oxides and halides of Zn, Cd, Ga, In, Ge, Sn or Sb, HSE06's gap was nearly always narrower than the measured one, by 0.55 eV on average."}, "notes": ["HSE06's band edges were sought on its k-mesh, at points where the ground state's bands lie at or near their edges, and where its own levels pointed to a narrower gap. So a place that symmetry doesn't fix is usually taken from those bands, and is only rough.", "The change that spin–orbit coupling makes to the gap is from HSE06 made self-consistent with it.", "Coordinates of k are in the reciprocal axes of the conventional cell."], "structure": {"cell": {"a": 14.32, "b": 3.36, "c": 9.834, "beta": 129.39}, "sites": [["Rb", "4i", 0.0014, 0, 0.1925], ["Li", "4i", 0.2549, 0, 0.9232], ["Sn", "4i", 0.2993, 0, 0.3407], ["O", "4i", 0.32, 0, 0.7974], ["O", "4i", 0.3276, 0, 0.1638]], "relaxed_in": "r²SCAN+rVV10", "starting_structure": "a calculated one, made by putting other elements into a structure from the Materials Project or the Crystallography Open Database and relaxing it with the learned potential PET-OMat"}, "values": {"band_gap_eV": 2.86, "gap_type": "indirect", "valence_top_at": "near k = (0, 0.37, 0)", "conduction_bottom_at": "Γ", "least_direct_gap_eV": 3.34, "least_direct_gap_at": "near k = (0, 0.5, 0)", "band_gap_with_spin_orbit_eV": 2.86, "least_direct_gap_with_spin_orbit_eV": 3.34}, "ground_state": {"method": "r²SCAN+rVV10", "program": "dft", "energy_above_hull_meV_per_atom": 53, "band_gap_eV": 2.34, "band_gap_with_spin_orbit_eV": 2.33, "magnetic_order": "none"}, "run_times": {"this_property": ["HSE06 single point with band energies, 2 runs (10 atoms): 12 s (54 k-points, bands at 6 k-points) and 23 s (24 k-points, bands at 2 k-points) on 16 vCPUs.", "HSE06+SOC single point with band energies (10 atoms, 24 k-points, bands at 2 k-points): 55 s on 16 vCPUs (Intel Xeon).", "Together these used 24 vCPU-minutes."]}}